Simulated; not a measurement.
{"formula": "Ba2PrNbO6", "space_group": "P2_1/c", "property": "Bader charges", "method": {"name": "r²SCAN, with Bader's analysis of the density", "program": "our DFT code", "known_error": "In our tests on ten compounds of lanthanides with 4f in the core, our DFT code's charge on the lanthanide was 0.03 to 0.08 e higher than VASP's, and no other element's differed by more."}, "notes": ["A Bader charge is not an oxidation state: in a salt it's usually smaller, and in an alloy it also counts how the atoms share the space.", "Our own script averages the atoms' charges, and gives any maximum of the density on a bond between two like atoms of a non-metal or metalloid to those atoms.", "The remaining notes are on the crystal's structure and ground state.", "Pr is calculated as trivalent, with its 4f electrons held in the core, so their moment and levels are left out. Its PAW file is pslibrary's, regenerated with an added f projector that was set by agreement with VASP.", "Pr's filled 4f level can really lie above the anions' bands, and narrow the gap greatly.", "The gap in r²SCAN is usually too narrow, unless a real 4f level lies inside it."], "values": {"mean_charges_e": {"Ba": 1.58, "Pr": 2.17, "Nb": 2.87, "O": -1.37}, "mean_basin_volumes_Å3": {"Ba": 23.6, "Pr": 16.6, "Nb": 8.9, "O": 14.6}}, "structure": {"cell": {"a": 6.144, "b": 6.085, "c": 10.512, "beta": 125.21}, "sites": [["Ba", "4e", 0.2579, 0.0051, 0.7517], ["Pr", "2a", 0, 0, 0], ["Nb", "2d", 0.5, 0, 0.5], ["O", "4e", 0.2033, 0.0033, 0.2726], ["O", "4e", 0.3048, 0.7247, 0.0377], ["O", "4e", 0.3182, 0.2619, 0.0379]], "relaxed_in": "r²SCAN", "starting_structure": "a calculated one from the Materials Project"}, "ground_state": {"method": "r²SCAN", "program": "our DFT code", "energy_above_hull_meV_per_atom": 0, "magnetic_order_without_4f_moments": "none"}, "run_times": {"this_property": ["Our DFT code, r²SCAN single point with Bader charges (20 atoms, 108 k-points): 15 s on 16 vCPUs (AMD EPYC)."]}}